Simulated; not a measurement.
{"formula": "IrSbAs", "space_group": "P2_1/c", "property": "point defect", "of": {"defect": "Se on As's site"}, "method": {"name": "HSE06 supercell at one k-point, with the atoms held where r²SCAN left them after a search in PBEsol, and corrected for its size", "program": "VASP 6.6.1, with our DFT code for the band gap and the permittivities, our DFT code for the step to the valence-band top, and pydefect 0.10.1 for the correction", "known_error": "Twenty donors' levels were 0.13 eV from measured ones on average, but the eight deeper than 0.1 eV were 0.3 off and the worst 1.2. Any check of this hybrid's levels against measurement, here or in the notes, used r²SCAN's step from the supercell's highest filled level to the valence-band top. None was repeated with the hybrid's own step, which is used here. That step is calculated in our DFT code, and is taken to be the same in VASP."}, "notes": ["Charges from +1 to −1 were calculated, in a supercell of 48 atoms whose images lie 9.5 Å apart. There, at one mean-value k-point, away from Γ, VASP relaxed eleven defect structures with PBEsol, and then, with r²SCAN, the best at each charge that the defect held. A relaxation stops, often at its first step in the second functional, once it is predicted to gain under 4 meV more in the first or 8 meV in the second, and that gain is counted. One that runs out of steps may have up to 50 meV left. The size correction (after Kumagai and Oba) uses a static permittivity of 26 to 28 by axis.", "Only the nearest neighbours are listed, so longer bonds may be left out."], "caution": "The crystal's structure or ground state is in some doubt; see the notes after the results.", "values": {"host_band_gap_eV": 1.27, "stable_charges": [1, -1], "further_charges_may_be_stable": true, "transition_levels": [{"charges": "+1/-1", "above_valence_band_eV": 0.82, "below_conduction_band_eV": 0.46}]}, "structure": {"cell": {"a": 6.383, "b": 6.344, "c": 6.442, "beta": 113.64}, "sites": [["Ir", "4e", 0.2153, 0.008, 0.204], ["Sb", "4e", 0.3459, 0.6276, 0.1301], ["As", "4e", 0.1524, 0.136, 0.8226]], "relaxed_in": "r²SCAN", "starting_structure": "a calculated one from the Alexandria database"}, "ground_state": {"method": "r²SCAN", "program": "our DFT code", "energy_above_hull_meV_per_atom": 0, "magnetic_order": "none"}, "notes_on_the_results": {"notes": ["VASP then ran HSE06 on three of the defect's structures and on the perfect cell, with the atoms held. Those are the states that were stable in r²SCAN or might become so, and the hybrid hasn't tested any other charge. The valence-band top is the perfect cell's highest level, moved by HSE06's own step from its k-point to the true top, and the gap of 1.3 eV is HSE06's by our DFT code. These values leave out spin–orbit coupling, which narrows the ground state's gap by 0.05 eV. The step from the perfect cell's highest filled level to the valence-band top is 0.23 eV, by two HSE06 runs in our DFT code on r²SCAN's structures: the perfect supercell at its one k-point, and the crystal's own cell on a k-mesh. Having only one k-point shifts that level, usually downwards through the exact exchange, and counting the step from it cancels that error.", "As the Fermi level rises through the gap, the defect's charge goes from +1 to −1. (+1/−1) lies 0.82 eV above the valence-band top and 0.46 eV below the conduction-band bottom. It takes more than one electron at once, but there the charge 0 lies 0.06 eV higher, so near that a negative U isn't shown.", "Counting from the valence-band top, the study from r²SCAN's energies, in the same gap, has (+1/−1) at 0.90 eV.", "At a charge of +1, it has 3 Ir at 2.45 to 2.49 Å and 1 Sb at 2.72 Å, where As had 3 Ir at 2.46 Å and 1 Sb at 2.66 Å. At a charge of −1, it has 3 Ir at 2.55 Å and 1 Sb at 2.70 Å, where As had 3 Ir at 2.46 Å and 1 Sb at 2.66 Å.", "The remaining notes are on the crystal's structure and ground state.", "Without spin–orbit coupling, a narrow gap in r²SCAN of a compound of Sb, Te, Hg or Tl can be too wide as well as too narrow."]}, "run_times": {"this_property": ["Our DFT code, r²SCAN single point (12 atoms, 40 k-points): 13 s on 4 vCPUs (AMD EPYC).", "Our DFT code, HSE06 single point with band energies (12 atoms, 72 k-points, bands at 5 k-points): 4.0 min on 16 vCPUs (AMD EPYC).", "Our DFT code, r²SCAN single point with band energies (12 atoms, 80 k-points, bands at 4 k-points): 13 s on 4 vCPUs (AMD EPYC).", "Our DFT code, r²SCAN DFPT Γ-point phonons, permittivity and Born charges with their ground state (12 atoms, 96 k-points, 490-point k-mesh for the density and further k-points of its own for the field's response): 3.8 min on 16 vCPUs (AMD EPYC).", "pydefect, finite-size charge corrections, 12 runs: 1 to 4 s each on 4 vCPUs, summing to 28 s.", "Our DFT code, HSE06 single point of the perfect supercell for the step to the valence-band top (48 atoms, 1 k-point): 25 s on 16 vCPUs (Intel Xeon).", "Our DFT code, HSE06 single point with band edges for the step to the valence-band top (12 atoms, 100 k-points): 46 s on 16 vCPUs (Intel Xeon).", "Its runs, timed or not, include those on the perfect crystal, and the semilocal search for the defect's structures."]}}